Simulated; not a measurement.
{"formula": "Fe2TiGe", "space_group": "P4/mmm", "property": "band gap", "method": {"name": "HSE06, without phonons or spin–orbit coupling", "program": "dft", "known_error": "In our tests HSE06 closed several narrow gaps, of up to 0.3 eV, and an optical one of 0.75 eV. A zero can also be false where the real crystal has a lower symmetry."}, "notes": ["The remaining notes are on the crystal's structure and ground state.", "r²SCAN puts the magnetic metals Cr, Fe and Co too low in energy beside many of their compounds, so one that has been made can seem unstable, most of all where that element is among its competing phases.", "r²SCAN can give a metal moments that are too large, or that the real one lacks, and can choose the wrong order."], "caution": "The crystal's structure or ground state is in some doubt; see the notes after the results.", "values": {"band_gap_eV": 0.0}, "structure": {"cell": {"a": 3.73, "c": 3.888}, "sites": [["Fe", "2e", 0, 0.5, 0.5], ["Ti", "1a", 0, 0, 0], ["Ge", "1c", 0.5, 0.5, 0]], "relaxed_in": "r²SCAN", "starting_structure": "a calculated one from the Open Quantum Materials Database"}, "ground_state": {"method": "r²SCAN", "program": "dft", "energy_above_hull_meV_per_atom": 127, "band_gap_eV": 0.0, "magnetic_order": "ferrimagnetic"}, "notes_on_the_results": {"notes": ["Neither spin has a gap at the Fermi level in HSE06.", "The remaining notes are on the crystal's structure and ground state.", "The crystal's relaxation moved far from the starting structure.", "Another structure of this formula, one from the Materials Project in space group Fm-3m, lies 32 meV per atom below the crystal."]}, "run_times": {"this_property": ["HSE06 single point with band energies (4 atoms, 250 k-points, bands at 9 k-points, spin-polarised): 22 s on 16 vCPUs (Intel Xeon).", "HSE06 single point (4 atoms, 250 k-points, spin-polarised): 10 s on 16 vCPUs (Intel Xeon).", "Together these used 8.5 vCPU-minutes."]}}